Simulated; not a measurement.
{"formula": "Ba3Ta2Se9", "space_group": "P2_1/c", "property": "relaxed structure and ground state", "method": {"name": "revPBE", "program": "dft", "in_general": "The crystal is relaxed with density functional theory in a plane-wave PAW code, using revPBE, a GGA functional, with spin. DFT starts from a learned potential's guess (PET-MAD or PET-OMat) where that lies near the starting structure, and from the starting structure too where the guess goes far. A few collinear magnetic orders are tried wherever a moment survives, and the relaxation keeps the starting symmetry unless such an order lowers it. All this is at 0 K, for perfectly ordered crystals, without zero-point energy, spin–orbit coupling, a Hubbard U or long-range dispersion forces."}, "structure": {"cell": {"a": 7.666, "b": 13.024, "c": 18.243, "beta": 92.16}, "sites": [["Ba", "4e", 0.2185, 0.0939, 0.0733], ["Ba", "4e", 0.2577, 0.0223, 0.4104], ["Ba", "4e", 0.2341, 0.7825, 0.7304], ["Ta", "4e", 0.2003, 0.0781, 0.8429], ["Ta", "4e", 0.2486, 0.0802, 0.6443], ["Se", "4e", 0.0069, 0.0097, 0.2459], ["Se", "4e", 0.0263, 0.6425, 0.5779], ["Se", "4e", -0.0192, 0.1991, 0.6221], ["Se", "4e", 0.1651, 0.5755, 0.0751], ["Se", "4e", 0.2049, 0.2376, 0.7441], ["Se", "4e", 0.3381, 0.5508, 0.4218], ["Se", "4e", 0.4057, 0.2366, 0.8592], ["Se", "4e", 0.4698, 0.4862, 0.2374], ["Se", "4e", 0.436, 0.1639, 0.5578]], "relaxed_in": "revPBE", "starting_structure": "a measured one from the Crystallography Open Database", "before_relaxation": {"space_group": "P2_1/c", "cell": {"a": 7.358, "b": 12.374, "c": 17.593, "beta": 97.36}, "sites": [["Ba", "4e", 0.2377, 0.0887, 0.084], ["Ba", "4e", 0.2449, 0.0703, 0.4203], ["Ba", "4e", 0.246, 0.7416, 0.7472], ["Ta", "4e", 0.2196, 0.0565, 0.8505], ["Ta", "4e", 0.2747, 0.0656, 0.6539], ["Se", "4e", 0.0017, 0.025, 0.2511], ["Se", "4e", 0.0022, 0.6521, 0.582], ["Se", "4e", 0.0106, 0.1902, 0.6153], ["Se", "4e", 0.2022, 0.5868, 0.0711], ["Se", "4e", 0.256, 0.2295, 0.7588], ["Se", "4e", 0.3127, 0.5838, 0.4398], ["Se", "4e", 0.4675, 0.2045, 0.8821], ["Se", "4e", 0.4916, 0.5177, 0.2596], ["Se", "4e", 0.4952, 0.1578, 0.585]]}}, "values": {"volume_Å3_per_atom": 32.5, "density_g_per_cm3": 5.42, "formation_energy_eV_per_atom": -1.253, "band_gap_eV": 1.62, "least_direct_gap_eV": 1.62, "magnetic_order": "none"}, "measured": ["The calculation began from the structure of COD 4337480 (Chung and Lee, Inorganic Chemistry, 2013, doi:10.1021/ic4013763)."], "notes_on_the_results": {"notes": ["Relaxed Ba₃Ta₂Se₉: space group P2_1/c, 56 atoms in the primitive cell, 32.50 Å³ per atom, 5.42 g/cm³", "Neighbours: Ba1 has 8 Se at 3.34 to 3.82 Å [2 more Se at 4.31 to 4.36 Å]. Ba2 has 8 Se at 3.33 to 3.51 Å. Ba3 has 10 Se (7 at 3.31 to 3.64 and 3 at 4.16 to 4.20 Å) and 1 Ta at 4.19 Å [1 more Se at 4.35 Å]. Ta1 and Ta2 have 6 Se at 2.43 to 3.08 Å [TaSe₆ octahedron, uneven bonds, angles 57 to 109°]. Se1 has 2 Ta at 2.50 and 3.08 Å and 4 Ba at 3.31 to 4.20 Å. Se2, Se4 and Se9 have 1 Ta at 2.43 to 2.46 Å and 3 Ba at 3.33 to 3.64 Å. Se3 has 1 Ta at 2.59 Å, 1 Se at 2.81 Å (Ta–Se–Se 62°) and 3 Ba (2 at 3.39 and 1 at 3.45 Å). Se5 has 2 Se at 2.56 and 2.81 Å, 2 Ta at 2.75 and 2.77 Å and 2 Ba at 3.46 and 3.82 Å. Se6 has 1 Ta at 2.43 Å and 3 Ba (1 at 3.44, 1 at 3.50 and 1 at 4.16 Å). Se7 has 1 Se at 2.56 Å, 1 Ta at 2.61 Å (Se–Se–Ta 64°) and 2 Ba at 3.32 and 3.48 Å. Se8 has 2 Ta at 2.51 and 3.00 Å (83° apart) and 3 Ba (1 at 3.50, 1 at 3.51 and 1 at 4.20 Å). The shortest Ta–Ta distance is 3.65 Å.", "DFT ends in this structure both from the starting structure and from a learned potential's guess.", "Formation energy: −1.253 eV per atom, from bcc Ba (space group Im-3m), bcc Ta (space group Im-3m) and trigonal Se (space group P3_121).", "Magnetism: no moments survive from a start with parallel spins.", "Band gap (revPBE): 1.62 eV, direct, at Γ."]}, "run_times": {"this_calculation": ["The learned potential PET-MAD, first guess at the structure, which DFT may not use (56 atoms): 14 s on 4 vCPUs (AMD EPYC).", "revPBE single point, 3 runs (56 atoms): from 46 s (30 k-points) to 83 s (6 k-points, spin-polarised) on 16 vCPUs, summing to 3.2 min.", "revPBE relaxation, 4 runs (56 atoms): from 40 s (6 k-points, 2 steps) to 1.9 min (6 k-points, 14 steps) on 16 vCPUs, summing to 4.2 min.", "revPBE single point with band energies, 2 runs (56 atoms, 6 k-points): 33 s (bands at 15 k-points) and 1.7 min (bands at 32 k-points) on 16 vCPUs.", "Together these used 2.6 vCPU-hours."]}}